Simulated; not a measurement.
{"formula": "ZrPt3Zn2", "space_group": "P-3m1", "property": "plasma frequency and Fermi velocity", "method": {"name": "r²SCAN", "program": "The DFT code and BoltzTraP2 26.3.1", "known_error": "In our tests on 28 metals, its plasma frequencies missed the measured ones by 13% in the median and were mostly too high, most of all in the magnets Fe and FeSn, at 1.7 and 2.6 times the measured."}, "notes": ["BoltzTraP2 interpolated the bands from 846 irreducible k-points. The sums over the Fermi surface are at 300 K, without spin–orbit coupling. The plasma frequency is Drude's, unscreened. All electrons are taken to have one mean free path λ, which isn't calculated. Correlations that make electrons heavier are left out."], "structure": {"cell": {"a": 4.383, "c": 11.453}, "sites": [["Zr", "2d", "1/3", "2/3", 0.1765], ["Pt", "2c", 0, 0, 0.2821], ["Pt", "2d", "1/3", "2/3", 0.4244], ["Pt", "2d", "1/3", "2/3", 0.9343], ["Zn", "1a", 0, 0, 0], ["Zn", "1b", 0, 0, 0.5], ["Zn", "2d", "1/3", "2/3", 0.6634]], "relaxed_in": "r²SCAN", "starting_structure": "a calculated one from the Alexandria database"}, "values": {"plasma_frequency_eV": 4.82, "rms_fermi_velocity_1e5_m_per_s": 6.63, "resistivity_times_mean_free_path_1e-16_ohm_m2": 15.1, "lowest_plasma_frequency_eV": 3.29, "highest_plasma_frequency_eV": 5.43, "resistivity_times_mean_free_path_along_best_axis_1e-16_ohm_m2": 12.2, "resistivity_times_mean_free_path_along_worst_axis_1e-16_ohm_m2": 28.2}, "ground_state": {"method": "r²SCAN", "program": "dft", "energy_above_hull_meV_per_atom": 78, "magnetic_order": "none"}, "notes_on_the_results": {"notes": ["The plasma frequency is 5.43 eV in the ab plane and 3.29 along c, with a root mean square of 4.82. On their own k-mesh, these sums have 0.32 states per eV and atom at the Fermi level.", "The resistivity times λ is 12.2 × 10⁻¹⁶ Ω m² in the ab plane and 28.2 along c, with a harmonic mean of 15.1."]}, "run_times": {"this_property": ["r²SCAN single point with band energies (12 atoms, 243 k-points, bands at 54 k-points): 31 s on 4 vCPUs (Intel Xeon).", "r²SCAN single point with band energies, 6 runs (12 atoms, 243 k-points): from 15 s (bands at 119 k-points) to 42 s (bands at 320 k-points) on 16 vCPUs, summing to 3.1 min.", "BoltzTraP2, band interpolation and Boltzmann transport, 4 runs (12 atoms, 6 bands): from 6 s (54 irreducible k-points) to 9 s (846 irreducible k-points) on 4 vCPUs (AMD EPYC), summing to 28 s.", "Together these used 54 vCPU-minutes."]}}